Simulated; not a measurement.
{"formula": "NaNpWO4(SO4)", "space_group": "C2", "property": "magnetic ordering temperature, exchange couplings and magnons", "method": {"name": "r²SCAN+U (U = 1 eV on Np and 3 eV on W) fit to collinear orders' energies, with a classical Monte Carlo", "program": "The DFT code and UppASD 6.0.2", "known_error": "Our tests had too few crystals with such spins to give its error."}, "notes": ["These values belong to the calculated collinear order, which may well not be the real one, and another order would have others.", "The couplings are from the energies of collinear orders, with the relaxed crystal held. 10 runs were made, in cells of up to 24 atoms. The k-meshes have 30 to 32 points.", "The Curie–Weiss temperature is much rougher than an ordering temperature, and can have the wrong sign where couplings compete.", "With the same couplings, quantum spins S would have mean-field and Curie–Weiss temperatures (S + 1)/S times as large as these classical ones.", "With a U the couplings and magnons may still be too strong. Classical spins order too low, which can hide that in the temperature.", "The remaining notes are on the crystal's structure and ground state.", "The ground state's moments on neptunium are the spins alone, without the orbital moments that spin–orbit coupling brings. The real moments on neptunium, and their order, may be quite different, or they may vanish.", "An order of f orbitals can distort a crystal far more here than it really does.", "With spin–orbit coupling a gap in r²SCAN+U is usually too narrow, so it needn't be nearer the real one than the gap without.", "r²SCAN+U can choose the wrong magnetic order, or give one to a crystal that really has none."], "caution": "The crystal's structure or ground state is in some doubt; see the notes after the results.", "values": {"curie_temperature_K": null}, "structure": {"cell": {"a": 7.258, "b": 11.798, "c": 5.085, "beta": 134.14}, "sites": [["Na", "2a", 0, 0, 0], ["Np", "2b", 0, 0.7443, 0.5], ["W", "2a", 0, 0.4905, 0], ["S", "2b", 0, 0.2373, 0.5], ["O", "4c", 0.1265, 0.5745, 0.8657], ["O", "4c", 0.1305, 0.167, 0.4274], ["O", "4c", 0.1975, 0.308, 0.8297], ["O", "4c", 0.2418, 0.9081, 0.6121]], "relaxed_in": "r²SCAN+U (U = 1 eV on Np and 3 eV on W)", "starting_structure": "a calculated one from the Open Quantum Materials Database"}, "ground_state": {"method": "r²SCAN+U", "program": "dft", "energy_above_hull_meV_per_atom": 14, "magnetic_order": "ferromagnetic", "kind_of_order_is_decided_in_this_method": false}, "notes_on_the_results": {"notes": ["Because of the f moments of Np, none of the figures below is given as a value.", "They are fitted to E = −Σ J e·e over pairs of unit vectors, so a positive J favours parallel spins. There are 5 couplings, out to 7.3 Å, which take in those of longer bonds. They have as many terms as there are energies, so nothing tests the fit. The spins are Np 4.0 μB, by the orders' net moments. Spin–orbit coupling is left out, and the functional describes the f moments of Np badly, so what follows may be far from the truth.", "The chief couplings in meV, each with the first atom's number of such neighbours: Np–Np +0.01 (2 at 5.09 Å), +0.03 (2 at 5.21 Å), +0.01 (4 at 6.93 Å), 0.00 (4 at 6.93 Å), +0.04 (2 at 7.26 Å).", "All of one atom's couplings add up to: Np +0.20 meV.", "In the model this order is stable against every small turn, so no spiral, canting or other order lies lower.", "In a classical Monte Carlo (UppASD) it orders at 0.59 K, against 0.79 K in mean field. The Curie–Weiss temperature is +0.79 K for these classical spins.", "Magnons, by UppASD's linear spin-wave theory without anisotropy: their band is 0.16 meV wide, and the stiffness D of ħω = Dq² is 0.53 meV Å², the geometric mean of three principal values that run from 0.24 to 1.4. That is an exchange stiffness A of 0.01 pJ/m.", "The remaining notes are on the crystal's structure and ground state.", "The crystal's relaxation began in space group I-4 with 12 atoms in the primitive cell, and didn't keep that symmetry.", "The magnetic order is undecided, since the lowest states are too close to rank with confidence.", "The gap depends on the order: in r²SCAN+U and on the same k-points, another state, with opposed spins and no net moment, has a gap that is 0.14 eV wider."]}, "run_times": {"this_property": ["r²SCAN+U single point, 6 runs (24 atoms, spin-polarised): from 2.0 min to 3.6 min (both of those: 32 k-points) on 4 vCPUs (Intel Xeon), summing to 15 min.", "r²SCAN+U single point, 4 runs (24 atoms, spin-polarised): from 41 s (32 k-points) to 68 s (30 k-points) on 16 vCPUs (Intel Xeon), summing to 3.5 min.", "UppASD, classical Heisenberg Monte Carlo temperature scan with the model's ground state and spin waves (1 spin and 7 couplings per cell, supercells of some thousands of spins): 19 s on 16 vCPUs (AMD EPYC).", "Together these used 2.0 vCPU-hours."]}}